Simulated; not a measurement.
{"formula": "Ag(O2)F", "space_group": "Cmcm", "property": "refractive index and optical absorption", "method": {"name": "r²SCAN+rVV10 by independent particles, moved to HSE06's gap, without excitons, local fields, phonons or spin–orbit coupling", "program": "dft", "known_error": "We have no test on magnets, and in our tests on 54 other crystals with direct gaps over 1.2 eV, it missed the refractive index measured below the gap by 3% on average."}, "notes": ["Local fields, which are strong in an O–O pair, would lower the index most along its bond, and can halve the birefringence.", "The onsets share the error of HSE06's gap. We have no test on such magnets, and in our tests on 44 magnetic insulators of 3d metals HSE06 missed the measured gap by 0.7 eV on average.", "The remaining notes are on the crystal's structure and ground state.", "Where the moments lie on non-metals, the gap in r²SCAN+rVV10 can be far narrower than a hybrid functional's.", "r²SCAN+rVV10 can choose the wrong magnetic order, or give one to a crystal that really has none."], "caution": "Some of these results are doubtful; see the notes after them.", "values": {"refractive_index_at_long_wavelengths": 2.06, "electronic_permittivity": 4.22, "refractive_index_at_589_nm": 2.4, "refractive_index_at_589_nm_by_polarisation": {"along a": 2.38, "along b": 2.29, "along c": 2.54}, "birefringence_at_long_wavelengths": 0.213, "birefringence_at_589_nm": 0.251, "abbe_number": null, "onset_of_direct_absorption_at_1_per_μm_eV": 2.37, "onset_above_band_gap_eV": 0.06, "onset_of_direct_absorption_at_10_per_μm_eV": 2.42, "direct_absorption_at_589_nm_per_μm": 0, "efficiency_of_an_ideal_solar_cell_0.5_μm_thick_by_direct_absorption_percent": 14.6}, "structure": {"cell": {"a": 4.219, "b": 11.261, "c": 4.365}, "sites": [["Ag", "4c", 0, 0.166, 0.25], ["O", "8g", 0.1441, 0.4435, 0.25], ["F", "4c", 0, 0.7129, 0.25]], "relaxed_in": "r²SCAN+rVV10", "starting_structure": "a calculated one from the Materials Project"}, "ground_state": {"method": "r²SCAN+rVV10", "program": "dft", "energy_above_hull_meV_per_atom": 70, "magnetic_order": "antiferromagnetic"}, "notes_on_the_results": {"notes": ["Every transition is moved up by 1.28 eV, which makes the least direct gap 2.37 eV, as in HSE06. The band gap in HSE06 is 2.31 eV, and without phonons nothing is absorbed between the two.", "The transition across r²SCAN+rVV10's least direct gap is weak: its Kane energy 2|p|²/m is 0.03 eV, as a mean over polarisations (0.00 along a, 0.08 along b and 0.00 along c). No transition at that point up to 3.0 eV higher has a mean Kane energy of 1 eV. But absorption is strong just above that gap, so the transition across the least direct gap doesn't describe the edge.", "The polarisations' onsets lie close together: their spread, from where one reaches 1 per μm to where all do, is 0.03 eV.", "Up to 9 eV, the mean ε₂, smoothed by 0.1 eV, has 5 peaks, of which the lowest in energy and the most prominent are 4.4 at 2.6 eV, 6.0 at 3.8 eV, 2.4 at 4.8 eV and 5.4 at 8.8 eV.", "The mean index rises by 0.3045 from 656 to 486 nm, for an Abbe number of 4.6, which doesn't count, since the crystal absorbs at or near those wavelengths.", "Sunlight (AM1.5G) offers 8.7 mA/cm² above the band gap of 2.31 eV, of which a film 500 nm thick on a mirror, with no reflection at its front, absorbs 7.9 by direct transitions. With only the radiative loss of a perfect absorber with that gap, a film's efficiency would be 14.6%. That is as uncertain as the absorption near the edge.", "The shift exceeds the gap that it corrects, so the strength of the absorption near the edge is uncertain. Where that absorption is strong, the index is uncertain too, even at long wavelengths. In a magnet one shift for all transitions is crude, and those within an ion's own shell, which colour many such crystals, are missing. Local fields would lower the index and the absorption most for light polarised perpendicular to its chains.", "The order of its spins splits polarisations that the given structure makes alike, so the spread of the onsets is unsure, and the birefringence may owe something to that order.", "The remaining notes are on the crystal's structure and ground state.", "The crystal's relaxation moved far from the starting structure.", "The crystal's relaxation began in space group C2/m with 8 atoms in the primitive cell, and ended within 0.03 Å of the higher symmetry of space group Cmcm."]}, "run_times": {"this_property": ["HSE06 single point with band energies (16 atoms, 45 k-points, bands at 14 k-points, spin-polarised): 40 s on 16 vCPUs (AMD EPYC).", "r²SCAN+rVV10 single point with independent-particle optics (16 atoms, 192 k-points, 96-point k-mesh for the optics, 122 bands, k·p interpolation between the k-points, spin-polarised): 43 s on 16 vCPUs (AMD EPYC).", "r²SCAN+rVV10 single point with independent-particle optics (16 atoms, 192 k-points, 1 k-point for the optics, 21 empty bands, spin-polarised): 32 s on 16 vCPUs (AMD EPYC).", "Together these used 31 vCPU-minutes."]}}